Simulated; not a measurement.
{"formula": "YScO3", "space_group": "P6_3cm", "property": "point defect", "of": {"defect": "Y vacancy", "site": ["Y", "4b", "1/3", "2/3", 0.0382]}, "method": {"name": "HSE06 supercell at one k-point, with the atoms held where r²SCAN left them after a search in PBEsol, and corrected for its size", "program": "VASP 6.6.1, with our DFT code for the band gap and the permittivities, and pydefect 0.10.1 for the correction", "known_error": "This sort of defect wasn't checked systematically, but donors' levels deeper than 0.1 eV were 0.3 eV from measured ones on average, and anion vacancies' 0.5 eV; it binds localised holes less deeply than our study in r²SCAN, by up to 2 eV in the widest gaps."}, "notes": ["The remaining notes are on the crystal's structure and ground state.", "The gap in r²SCAN is typically 20 to 30% too narrow, by our tests."], "caution": "Some of these results are doubtful; see the notes after them.", "values": {"stable_charges": null, "transition_levels": null}, "structure": {"cell": {"a": 6.168, "c": 12.178}, "sites": [["Y", "2a", 0, 0, 0], ["Y", "4b", "1/3", "2/3", 0.0382], ["Sc", "6c", 0.3337, 0, 0.2726], ["O", "2a", 0, 0, 0.2979], ["O", "4b", "1/3", "2/3", 0.2532], ["O", "6c", 0.3081, 0, 0.105], ["O", "6c", 0.3588, 0, 0.4392]], "relaxed_in": "r²SCAN", "starting_structure": "a calculated one from the Materials Project"}, "ground_state": {"method": "r²SCAN", "program": "our DFT code", "energy_above_hull_meV_per_atom": 24, "magnetic_order": "none"}, "notes_on_the_results": {"notes": ["Charges from +3 to −3 were calculated, in a supercell of 90 atoms whose images lie 10.7 Å apart. There, at one mean-value k-point, away from Γ, VASP relaxed 56 defect structures with PBEsol, and then, with r²SCAN, the best at each charge that the defect held. A relaxation stops, often at its first step in the second functional, once it is predicted to gain under 4 meV more in the first or 8 meV in the second, and that gain is counted. One that runs out of steps may have up to 50 meV left. The size correction (after Kumagai and Oba) uses a static permittivity of 13.2 to 19.0 by axis. Of two sites it is on the one that is lowest at a charge of −3, by 0.15 eV in PBEsol. Its other charges were started only there, and on another site its levels may differ.", "VASP then ran HSE06 on eight of the defect's structures and on the perfect cell, with the atoms held. Those are the states that were stable in r²SCAN or might become so, and the hybrid hasn't tested any other charge. The valence-band top is the perfect cell's highest level, moved by r²SCAN's step from its k-point to the true top, and the gap of 4.9 eV is HSE06's by our DFT code.", "Its levels in HSE06 aren't settled, since not every run finished soundly.", "Counting from the valence-band top, the study from r²SCAN's energies, in the same gap, has (+3/+2) at 0.30 eV; (+2/+1) at 0.77 eV; (+1/−2) unsettled at 1.34 eV; (−2/−3) at 1.76 eV. That study's energy at a charge of −2 isn't plain r²SCAN's, whose self-interaction tends to spread a carrier. The trapped hole's energy is taken from its orbital, as calculated in the same structure without that carrier.", "These further numbers aren't settled. By HSE06's own states, at +3, +1, 0, −1, −2 and −3, (+3/+1) lies 0.62 eV above the valence-band top, the metastable (−2/−3) lies 1.49 eV above the valence-band top and (+1/−3) lies 1.54 eV above the valence-band top.", "The remaining notes are on the crystal's structure and ground state.", "Another structure of this formula, one from the Materials Project in space group Pnma, lies 9 meV per atom below the crystal."]}, "run_times": {"this_property": ["Our DFT code, r²SCAN single point (30 atoms, 32 k-points): 16 s on 4 vCPUs (AMD EPYC).", "Our DFT code, HSE06 single point with band energies (30 atoms, 18 k-points, bands at 1 k-point): 80 s on 16 vCPUs (AMD EPYC).", "Our DFT code, r²SCAN single point with band energies (30 atoms, 75 k-points, bands at 4 k-points): 20 s on 4 vCPUs (AMD EPYC).", "Our DFT code, r²SCAN DFPT Γ-point phonons, permittivity and Born charges with their ground state (30 atoms, 32 k-points, further k-points of its own for the field's response): 98 s on 16 vCPUs (AMD EPYC).", "pydefect, finite-size charge corrections, 78 runs: 2 to 4 s each on 4 vCPUs, summing to 3.0 min.", "Its runs, timed or not, include those on the perfect crystal, and the semilocal search for the defect's structures."]}}